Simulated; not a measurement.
{"formula": "SrMgTiPt2", "space_group": "I-4m2", "property": "plasma frequency and Fermi velocity", "method": {"name": "r²SCAN", "program": "The DFT code and BoltzTraP2 26.3.1", "known_error": "In our tests on 28 metals, its plasma frequencies missed the measured ones by 13% in the median and were mostly too high, most of all in the magnets Fe and FeSn, at 1.7 and 2.6 times the measured."}, "notes": ["BoltzTraP2 interpolated the bands from 180 irreducible k-points. The sums over the Fermi surface are at 300 K, without spin–orbit coupling. The plasma frequency is Drude's, unscreened. All electrons are taken to have one mean free path λ, which isn't calculated. Correlations that make electrons heavier are left out."], "structure": {"cell": {"a": 4.295, "c": 11.455}, "sites": [["Sr", "2a", 0, 0, 0], ["Mg", "2c", 0, 0.5, 0.25], ["Ti", "2d", 0, 0.5, 0.75], ["Pt", "4e", 0, 0, 0.381]], "relaxed_in": "r²SCAN", "starting_structure": "a calculated one from the Alexandria database"}, "values": {"plasma_frequency_eV": 2.76, "rms_fermi_velocity_1e5_m_per_s": 2.84, "resistivity_times_mean_free_path_1e-16_ohm_m2": 19.5, "lowest_plasma_frequency_eV": 2.35, "highest_plasma_frequency_eV": 2.94, "resistivity_times_mean_free_path_along_best_axis_1e-16_ohm_m2": 17.1, "resistivity_times_mean_free_path_along_worst_axis_1e-16_ohm_m2": 27.3}, "ground_state": {"method": "r²SCAN", "program": "dft", "energy_above_hull_meV_per_atom": 63, "magnetic_order": "none"}, "notes_on_the_results": {"notes": ["The plasma frequency is 2.94 eV in the ab plane and 2.35 along c, with a root mean square of 2.76. On their own k-mesh, these sums have 0.77 states per eV and atom at the Fermi level.", "The resistivity times λ is 17.1 × 10⁻¹⁶ Ω m² in the ab plane and 27.3 along c, with a harmonic mean of 19.5."]}, "run_times": {"this_property": ["r²SCAN single point with band energies, 3 runs (5 atoms, 400 k-points): from 17 s (bands at 87 k-points) to 38 s (bands at 320 k-points) on 4 vCPUs (Intel Xeon), summing to 81 s.", "BoltzTraP2, band interpolation and Boltzmann transport, 2 runs (5 atoms, 3 bands): 3 s (87 irreducible k-points) and 3 s (180 irreducible k-points) on 4 vCPUs (Intel Xeon).", "Together these used 5.8 vCPU-minutes."]}}